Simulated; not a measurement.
{"formula": "MgNi4B", "space_group": "P6/mmm", "property": "orbital make-up of the electronic states", "method": {"name": "r²SCAN, with Löwdin's projections of the states", "program": "our DFT code", "known_error": "In our tests on 61 crystals, our DFT code and VASP agreed within 0.05 eV on a centre and 1 point on a share nine times in ten, but another choice of orbitals often changes a share by 10 to 60% of itself, and typically moves a centre by 0.1 eV, or by 0.3 for an early metal's d and 0.7 for a metal's p."}, "notes": ["Our DFT code projects the states on free atoms' orbitals, made orthogonal by Löwdin's method, and our own script averages over energy, so counts and shares are approximate.", "A shell's centre is the mean energy of the middle 80% of its filled states, over all its element's atoms, and its marks are the means around their 10% and 90% points. Its count includes its share of the bonds, so a formally empty shell has one too.", "Energies are from the Fermi level, and states are counted down to −12 eV, or −17 for B 2p. A shell may have gaps between its marks, so its centre is a mean and needn't be a level. Weight in a distant band can pull a mark far out, and the centre too.", "Densities of states are of both spins, and are converged to about 5%, except beside narrow peaks and in dips. Those at the Fermi level are averaged over about 0.1 eV, so beside a steep edge they take in its tail.", "The rest of the states lies in shells that aren't named, such as most elements' outer s, or in no orbital, as between the atoms. Most metals' empty p shells aren't projected on, so their neighbours' counts and shares take in part of that weight."], "structure": {"cell": {"a": 4.82, "c": 6.774}, "sites": [["Mg", "1a", 0, 0, 0], ["Mg", "1b", 0, 0, 0.5], ["Ni", "2c", "1/3", "2/3", 0], ["Ni", "6i", 0.5, 0, 0.2935], ["B", "2d", "1/3", "2/3", 0.5]], "relaxed_in": "r²SCAN", "starting_structure": "a calculated one from the Alexandria database"}, "values": {"filled_shells": {"Ni 3d": {"electrons_per_atom": 8.9, "centre_eV": -1.96, "lower_mark_eV": -4.0, "upper_mark_eV": -0.5}, "B 2p": {"electrons_per_atom": 2.8, "centre_eV": -4.72, "lower_mark_eV": -7.2, "upper_mark_eV": -1.6}}, "states_at_the_fermi_level_per_eV_per_atom": 0.6, "mean_states_per_eV_per_atom_in_ranges_from_the_fermi_level": {"−1.5 to 0 eV": 1.71, "−0.3 to 0 eV": 1.13, "0 to 0.3 eV": 0.43, "0 to 1.5 eV": 0.4}, "shares_at_the_fermi_level_percent": {"Ni 3d": 81, "B 2p": 5, "the rest": 14}, "states_at_the_fermi_level_per_eV_per_atom_of_its_element": {"Ni 3d": 0.72, "B 2p": 0.18}}, "ground_state": {"method": "r²SCAN", "program": "our DFT code", "energy_above_hull_meV_per_atom": 100, "magnetic_order": "none"}, "notes_on_the_results": {"notes": ["Within 1.5 eV of the Fermi level the density of states, per eV and atom and averaged over about 0.1 eV, is highest (2.49) at −1.05 eV. Within 1.5 eV of the Fermi level it is lowest (0.28) at the upper end of that range."]}, "run_times": {"this_property": ["Our DFT code, r²SCAN single point with density of states (12 atoms, 486 k-points, 2,560-point k-mesh for the density of states): 13 s on 16 vCPUs (AMD EPYC)."]}}